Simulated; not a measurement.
{"formula": "Pd8Pt", "space_group": "I4/mmm", "property": "relaxed structure and formation energy", "method": {"name": "r²SCAN", "program": "dft", "known_error": "On alloys and other crystals with few anions or none in our tests, it missed measured formation enthalpies by 0.05 eV per atom and volumes by 1.5% on average. Its competing phases and elements may have used any of our builds. Put on one zero, their energies agreed within 0.13 meV per atom in nine of ten, but about one magnetic run in fifty ended in another state."}, "notes": ["A learned potential took the relaxation's first steps, and DFT finished it. No distortion of lower symmetry was looked for, except any that an order of spins or orbitals brings, so the crystal may be unstable against one.", "The values with spin–orbit coupling rest on a further run, with no atom moved and the spins started along c. All the others leave it out.", "The hull is built from a list of measured and predicted phases of these elements, in the same method. Most of those were relaxed by a learned potential and then loosely by DFT, which in a few left the potential's cell as it was.", "In our tests the cohesive energies of 22 transition metals missed by 0.4 eV per atom on average, and a compound carries its elements' errors in proportion.", "The states at the Fermi level are averaged over about 0.1 eV.", "A label such as Pd1 counts that element's sites, in the structure's order.", "The formation energy is relative to fcc Pd (ferromagnetic in r²SCAN, unlike the real metal; the moments lower that metal by about 10 meV per Pd atom) and fcc Pt.", "Our list of phases has no other structure of this formula, so none was compared.", "The magnetic orders were compared without spin–orbit coupling, which is strong on Pt, and can change which is lowest."], "caution": "Some of these results are doubtful; see the notes after them.", "values": {"formation_energy_eV_per_atom": -0.009, "energy_above_hull_meV_per_atom": 4, "cohesive_energy_eV_per_atom": 4.28, "band_gap_eV": 0.0, "states_at_fermi_level_per_eV_per_atom": 1.44, "unenhanced_sommerfeld_coefficient_mJ_per_K2_per_mol_of_atoms": 3.39, "density_g_per_cm3": 12.88, "volume_Å3_per_atom": 14.99, "magnetic_order": "ferromagnetic", "kind_of_order_is_decided_in_this_method": true, "net_moment_μB_per_formula_unit": 3.39, "formation_energy_with_spin_orbit_eV_per_atom": -0.011, "band_gap_with_spin_orbit_eV": 0.0, "states_at_fermi_level_with_spin_orbit_per_eV_per_atom": 1.61, "dimensions_of_bonding": 3, "is_polar": false, "nearest_neighbours_Å": {"Pd–Pd": 2.76, "Pd–Pt": 2.76}, "neighbours": {"Pd1": "2 Pt at 2.76 Å and 10 Pd (2 at 2.76 and 8 at 2.77 Å) [cuboctahedron]", "Pd2": "11 Pd at 2.77 Å and 1 Pt at 2.77 Å [cuboctahedron]", "Pt": "12 Pd (8 at 2.76 and 4 at 2.77 Å) [cuboctahedron]"}, "shortest_distances_of_other_pairs_Å": {"Pt–Pt": 3.91}, "lowest_mixture_of_other_formulas": [{"formula": "Pd7Pt", "space_group": "Fm-3m", "share_of_atoms": 0.889, "formation_energy_eV_per_atom": -0.015, "structure_is_from": "Alexandria"}, {"formula": "Pd", "share_of_atoms": 0.111}], "energy_above_that_mixture_meV_per_atom": 4}, "structure": {"cell": {"a": 8.311, "c": 3.907}, "sites": [["Pd", "8h", 0.3337, 0.3337, 0], ["Pd", "8i", 0.3334, 0, 0], ["Pt", "2a", 0, 0, 0]], "relaxed_in": "r²SCAN", "before_relaxation": {"source": "a calculated one from the Alexandria database", "space_group": "I4/mmm", "cell": {"a": 8.384, "c": 3.95}, "sites": [["Pd", "8h", 0.3337, 0.3337, 0], ["Pd", "8i", 0.3332, 0, 0], ["Pt", "2a", 0, 0, 0]]}}, "notes_on_the_results": {"notes": ["The relaxed crystal is itself among the listed phases, one from Alexandria.", "DFT often gives a metal weak moments that the real one lacks, so this one's may not be real.", "Spin–orbit coupling's change in the states at the Fermi level is so large that it may come from a sharp peak in the density of states, and is then unreliable."]}, "run_times": {"relaxation_and_ground_state": ["The learned potential PET-MAD, first guess at the structure, which DFT may not use (9 atoms): 15 s on 4 vCPUs (AMD EPYC).", "r²SCAN single point, 9 runs (9 atoms): from 11 s (320 k-points, light settings) to 57 s (320 k-points, spin-polarised, light settings) on 4 vCPUs, summing to 3.4 min.", "r²SCAN single point, 6 runs (spin-polarised, light settings): from 10 s (18 atoms, 160 k-points) to 2.6 min (36 atoms, 192 k-points) on 16 vCPUs (AMD EPYC), summing to 3.6 min.", "r²SCAN relaxation, 2 runs (9 atoms): 12 s (320 k-points, spin-polarised, 4 steps) and 12 s (648 k-points, 6 steps) on 16 vCPUs (AMD EPYC).", "r²SCAN single point with band energies (9 atoms, 648 k-points, bands at 159 k-points, spin-polarised): 19 s on 16 vCPUs (AMD EPYC).", "r²SCAN single point with density of states (9 atoms, 192 k-points, 1,536-point k-mesh for the density of states, spin-polarised): 15 s on 16 vCPUs (AMD EPYC).", "r²SCAN+SOC single point with density of states (9 atoms, 192 k-points, 1,536-point k-mesh for the density of states): 36 s on 16 vCPUs (AMD EPYC).", "Together these used 98 vCPU-minutes."]}}